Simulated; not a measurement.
{"fragment": "cyclo[CH2CH2CH2CH2CH2CH]", "formula": "C6H11", "face": "tetragonal MoSi₂(112)", "about": "Part of a network of reactions for the thermal atomic layer deposition of MoSi2 on itself. The slab was cut from the crystal at rev-vdW-DF2's lattice (a = 3.215, c = 7.867 Å), and is 8.3 Å thick, with its lowest 57% of atoms held and Si outermost. In rev-vdW-DF2 it had the lowest surface energy of 19 endings of 9 low-index faces that aren't polar, each in its smallest cell, at chemical potentials midway between those of the film's equilibria with its two neighbouring solids. In rev-vdW-DF2's tests of this slab with Cl, CO and an adatom, a finer k-mesh than the energies' moved an energy of adsorption by up to 0.02 eV (1.8%), a wider cell (where the site was the same) by 0.03 eV (2.3%), and more held layers by 0.09 eV (7.4%), where the percentages are of those energies' mean size. Its outer atoms shift off their symmetric places, in patterns that lie within 0.02 eV a cell of one another. The film is taken to be this form of the crystal, though it may grow in another, or be amorphous.", "method": "Plane-wave PAW DFT. rev-vdW-DF2 made the structures and vibrations, from starts that learned potentials proposed, and r²SCAN+rVV10, optB88-vdW and RPBE are single points on those structures. optB88-vdW is close kin to rev-vdW-DF2, so their agreement shows little, and RPBE has no dispersion, so it binds large fragments too weakly. A star marks what is adsorbed. Each fragment is alone in its cell on a clean face, where a film that grows is crowded and rough. Energies are electronic, with no zero-point energy unless they say so. The slab is Mo24Si60, with its lowest 48 atoms held, in a cell of 1.24 nm² by 27.5 Å, with a dipole correction. Its k-mesh is 2×2 shifted for structures and 3×3 for energies, which are extrapolated from a Gaussian smearing of 0.2 eV. Each energy had a search for lower electronic states. rev-vdW-DF2's also tested for a magnet, and the other methods have spin only where it found one. Free molecules and solids were relaxed in rev-vdW-DF2 too, in cells and meshes of their own, and each method has one cutoff for them and the slab. Atoms count as bonded within 1.22 times the sum of their covalent radii plus 0.1 Å, and hollows of different stacking aren't told apart. Wavenumbers are with the slab held still, so by the reduced mass the stretch of a bond to one of its atoms is too low, by up to about half where that atom is much the lighter.", "search": "The learned potential PET-MAD relaxed 112 starts, which were made by docking it at random sites. It then tried 96 changes to the lowest. Another learned potential relaxed 144 more starts. DFT relaxed 5 of the proposed structures.", "known_errors": ["Against 9 binding energies of H, O and small molecules on Ru, Rh and Ir, derived from measurements, the mean absolute error was 0.33 eV (29% of the mean size) in rev-vdW-DF2, 0.49 (43%) in r²SCAN+rVV10, 0.33 (29%) in optB88-vdW and 0.29 (25%) in RPBE. In rev-vdW-DF2, all of them were too strong. RPBE's error is mostly that of NH₃ and two alkanes, which it binds too weakly or not at all. In rev-vdW-DF2, 7 differences between them of over 0.2 eV (0.61 on average) were 25% off, and 100% had the right sign. So rev-vdW-DF2 missed our pass mark (0.2 eV and 25%, with differences under 50% off and 85% right in sign). Trends between faces are barely tested. No measured case had a halogen, a precursor or a large ligand, or was on Mo or a compound.", "A random 75 early fragments were searched again, about three times as hard and from another seed. In rev-vdW-DF2 that found a state over 0.1 eV lower (3% of a mean formation energy) in 6 of them, by at most 0.8 eV. The larger ones among them had had about 50 to 65 starts on PET-MAD, where later ones have 112."], "first_starts_that_became_something_else_on_PET-MAD": {"cyclo[CH2CH2CH2CH2CHCH]* + H*": 3}, "formation_energy_eV": {"reaction": "6 CH4(g) → cyclo[CH2CH2CH2CH2CH2CH]* + 6.5 H2(g)", "rev-vdW-DF2": 3.13, "r²SCAN+rVV10": 3.62, "optB88-vdW": 3.06, "RPBE": 4.92, "range": "1.86 eV, 51% of their mean size (0.56 eV without RPBE)", "signs": "agree"}, "in_rev-vdW-DF2": {"bonded": "C to 1 Si", "bonds_to_the_slab_Å": {"C1–Si(s)": [1.94]}, "own_bonds_Å": {"C1–C3": 1.54, "C3–C6": 1.53, "C6–C9": 1.53, "C9–C12": 1.53, "C1–C15": 1.54, "C12–C15": 1.53}, "bader_charge_e": -0.61, "bader_charges_e": {"C1": -0.61, "C3": 0.04, "C6": 0.04, "C9": 0.05, "C12": 0.04, "C15": 0.04}, "work_function_eV": {"clean": 4.58, "with_it": 4.33}, "largest_move_of_a_slab_atom_Å": 0.18, "poses_and_their_eV_above_it_on_the_structures_mesh": [["C to 1 Si", 0.0], ["C to 1 Si", 0.02]], "structure_Å": "C1 0.00 0.00 2.09; H2 -0.66 0.89 2.10; C3 1.33 0.38 2.76; H4 1.83 1.19 2.20; H5 1.10 0.79 3.77; C6 2.26 -0.83 2.91; H7 3.19 -0.53 3.41; H8 2.54 -1.20 1.91; C9 1.57 -1.96 3.69; H10 2.23 -2.83 3.76; H11 1.39 -1.61 4.73; C12 0.23 -2.35 3.05; H13 -0.28 -3.11 3.67; H14 0.43 -2.84 2.08; C15 -0.69 -1.15 2.85; H16 -1.61 -1.46 2.33; H17 -1.00 -0.76 3.84; Si(s) 0.16 -0.26 0.18"}, "run_times": ["a search for a fragment's poses with the learned potential PET-MAD (101 atoms): 992 s on 16 vCPUs (AMD EPYC).", "relaxations with a learned potential, and not DFT (101 atoms): 30 s on one shared H100.", "rev-vdW-DF2 relaxation of a slab, 6 runs (84 to 101 atoms): 23 to 387 s each on 16 vCPUs (AMD EPYC).", "rev-vdW-DF2 single point on a slab, with a search for lower electronic states, 3 runs (84 to 101 atoms): 18 to 335 s each on 16 vCPUs (AMD EPYC).", "r²SCAN+rVV10 single point on a slab, with a search for lower electronic states, 2 runs (84 to 101 atoms): 123 to 173 s each on 16 vCPUs (AMD EPYC).", "optB88-vdW single point on a slab, with a search for lower electronic states, 2 runs (84 to 101 atoms): 34 to 69 s each on 16 vCPUs (AMD EPYC).", "RPBE single point on a slab, with a search for lower electronic states, 2 runs (84 to 101 atoms): 23 to 48 s each on 16 vCPUs (AMD EPYC).", "rev-vdW-DF2 force constants of an adsorbate by finite differences in the DFT code, 3 runs (101 atoms): 634 to 728 s each on 16 vCPUs (AMD EPYC)."]}